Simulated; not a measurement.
{"material": "amorphous SiO₂/largely crystalline HfO₂ with an oxide layer of 50% Al and 50% Ge", "family": "dipole layers between amorphous silica and largely crystalline hafnia", "design": {"dopant": "Ge", "codopant": "Al", "share": 50}, "added_cations_1e14_per_cm2": {"Al": 3.63, "Ge": 3.63}, "method": "Learned potentials made this structure. NEP89 quenched the two films, and PET-MAD relaxed them, and then, with every mass set to 25 u, melted the middle of the stack at 5000 K, held it at 3200 K for 4.5 ps, cooled it to 1400 K in 9 ps and then to 100 K, and relaxed it. r²SCAN at 500 eV (PAW, Γ point, dipole correction) then relaxed it for up to 12 steps, towards 0.12 eV/Å. Atoms tagged 0 stayed where the potentials put them, and those tagged 2 moved as one body. The undoped stacks' and crystalline oxides' values were calculated beforehand in the DFT code, with the same PAW files. A threshold shift is the vacuum step of a blank, which is the same stack with a layer of HfO₂, less this stack's.", "check_against_measurements": "This method missed its check: for six elements, differences between mean shifts were 0.32 V off, where 0.25 was allowed and predicting no change gives 0.44. That supports a large change's direction, and not its size. The other quantities are unchecked. Measured with Al alone, in other stacks: +40 mV for each 10¹⁴/cm² (Suarez-Segovia et al., IEEE Electron Device Letters), and +0.12 V for 0.56 nm of its oxide (Zheng et al., IEEE Transactions on Electron Devices, 2022). No measured shift was compared for Ge.", "limits": "There is no silicon channel, gate metal or fixed charge, and the layer was put at the interface by hand. The potentials have no explicit long-range electrostatics. PET-MAD's energies favour large dipoles more than r²SCAN's do, so it probably exaggerates differences between layers. The slab's free faces can set its gap. The melt's height is fixed by an assumed volume for each oxide, which the added thickness mostly repeats.", "note": "This is one small glass. Its step scatters from glass to glass by 0.6 to 1.2 V, depending on the layer, so only the mean of many is a prediction. A state's shares are as the DFT code divides it among the atoms, and another division would give other shares.", "zero_of_the_shifts": "The blank only adds HfO₂ to HfO₂, which should shift nothing, yet its vacuum step lies 0.26 ± 0.05 V from that of the stack with no layer, for an unknown cause. So the zero of these shifts is unsure by about that much, and those from the blank were mostly more negative than the measured ones.", "threshold_shift_of_all_cells_V": {"mean": 0.237, "standard_error": 0.084, "cells": 124, "mean_from_the_stack_with_no_layer": 0.502}, "r2SCAN": {"vacuum_step_hafnia_less_silica_eV": 0.212, "slab_gap_eV": 3.712, "highest_filled_state_shares": {"O": 0.95, "Si": 0.0, "Hf": 0.05, "Ge": 0.0, "Al": 0.0}, "lowest_empty_state_shares": {"O": 0.56, "Si": 0.09, "Hf": 0.09, "Ge": 0.22, "Al": 0.04}, "threshold_shift_V": -0.666, "largest_force_left_eV_per_angstrom": 0.1, "dopants": {"Al": {"effective_coordination_number": 3.9, "oxygen_bond_angstrom": 1.767, "share_of_its_oxygens_on_Si": 0.46, "share_of_its_oxygens_on_Hf": 0.31}, "Ge": {"effective_coordination_number": 4.09, "oxygen_bond_angstrom": 1.785, "share_of_its_oxygens_on_Si": 0.44, "share_of_its_oxygens_on_Hf": 0.44}}, "Si_O_Si_bridges": 40, "oxygens_on_one_Si": 16, "O_O_bonds": 0}, "structure_from_the_learned_potentials": {"cell_angstrom": [10.5, 10.5, 29.0], "elements": "O O Si Si Si O O O Si O O Si O O Si O Si O Si Si O O O O O Si O Si O O O O Si O Si Si O O Si O O O O Si O O O O O O Si O O Si O O O O O O Si O Si O Si Si O O O Si Si O O O O O O O Hf O O Hf O Hf O Hf Hf O Hf O Hf Hf O O Hf O O O Hf O O O O O O Hf O O Hf O O Hf O O Hf O Hf O Hf O Hf Hf Hf O Hf O Hf O O O Hf O O O O O O O O O Hf O O Hf O O O Ge O O Ge Al O Ge O Al O Al O O O Ge O Al O O", "tags": "1110001110011001101110100001111000000010001001111010111100111110101110002211112111212211122112112221222112211121111121111221221112121211221111121111111111111111111111", "positions_angstrom": [[5.551, 8.933, 10.655], [6.415, 1.843, 16.327], [0.557, 6.716, 11.324], [5.177, 0.056, 7.015], [10.236, 8.836, 7.401], [8.065, 0.122, 8.714], [2.693, 4.014, 12.196], [0.444, 0.722, 10.123], [5.033, 1.741, 15.509], [1.141, 4.42, 7.794], [4.697, 5.555, 5.834], [3.296, 3.648, 10.763], [4.011, 1.562, 16.842], [2.021, 5.082, 5.43], [1.091, 3.98, 6.228], [10.493, 8.08, 12.107], [3.112, 7.004, 13.119], [6.965, 6.523, 6.978], [9.466, 10.436, 9.75], [5.749, 4.78, 9.79], [1.117, 6.401, 9.762], [5.476, 10.496, 8.578], [7.276, 4.689, 10.403], [4.266, 1.364, 6.616], [8.49, 2.088, 6.985], [3.159, 6.142, 5.96], [2.283, 10.496, 5.644], [5.044, 10.396, 10.121], [7.894, 4.216, 13.86], [2.506, 2.335, 10.358], [5.37, 6.362, 9.904], [9.384, 10.019, 6.605], [2.674, 8.983, 6.158], [4.204, 9.258, 6.736], [2.622, 1.268, 6.628], [8.585, 3.684, 6.642], [8.774, 4.814, 7.822], [2.877, 6.382, 7.547], [2.063, 0.911, 9.787], [6.706, 0.15, 6.409], [2.934, 7.616, 5.276], [1.292, 8.655, 6.99], [8.594, 10.372, 11.108], [8.154, 0.487, 7.136], [1.854, 2.555, 6.05], [8.188, 6.89, 9.391], [3.048, 4.736, 9.605], [4.366, 7.123, 12.098], [4.929, 3.707, 10.697], [9.471, 7.399, 7.208], [1.678, 3.281, 13.25], [7.084, 4.106, 6.051], [7.037, 6.918, 11.813], [8.24, 4.917, 15.304], [6.032, 0.924, 10.91], [1.809, 6.423, 12.33], [10.009, 3.853, 5.795], [5.543, 4.683, 8.198], [2.924, 8.455, 13.762], [9.602, 5.842, 11.384], [8.137, 6.014, 10.746], [5.968, 8.254, 14.462], [7.437, 0.852, 11.783], [2.164, 1.002, 8.188], [5.504, 7.415, 11.074], [2.068, 5.464, 8.611], [8.21, 2.28, 11.955], [3.386, 10.485, 10.272], [2.119, 1.75, 13.356], [8.352, 6.4, 7.84], [6.032, 5.204, 6.724], [10.206, 9.215, 8.982], [9.38, 3.107, 22.079], [1.875, 9.967, 21.46], [9.904, 1.433, 20.138], [5.193, 3.548, 18.768], [10.081, 8.181, 15.482], [0.081, 8.297, 19.085], [3.317, 8.368, 21.909], [5.053, 6.987, 18.651], [10.163, 4.839, 20.17], [9.107, 8.645, 17.152], [9.959, 8.451, 23.724], [5.852, 3.492, 20.812], [1.905, 1.372, 23.385], [3.086, 1.331, 21.722], [6.87, 7.461, 19.374], [4.896, 5.354, 20.831], [8.539, 1.443, 16.885], [4.134, 3.149, 21.875], [8.692, 1.188, 21.874], [0.526, 10.185, 19.766], [9.687, 3.013, 17.809], [6.816, 4.523, 22.62], [5.928, 10.271, 20.898], [2.38, 10.403, 15.518], [9.771, 6.801, 21.838], [7.218, 7.514, 23.65], [5.942, 6.387, 22.699], [6.944, 8.01, 17.166], [9.886, 9.942, 21.584], [1.51, 3.323, 21.586], [1.986, 8.419, 23.539], [6.898, 1.835, 21.412], [1.968, 1.347, 19.932], [0.632, 6.694, 23.299], [1.729, 6.583, 21.6], [1.662, 2.864, 18.046], [8.801, 4.799, 18.408], [2.492, 4.868, 19.793], [1.898, 4.798, 23.608], [5.515, 1.516, 18.334], [4.614, 3.126, 14.772], [8.907, 2.008, 14.959], [2.105, 1.081, 17.251], [7.556, 9.148, 19.959], [8.725, 5.011, 21.84], [9.879, 10.48, 17.746], [0.64, 3.012, 19.74], [2.085, 9.874, 18.246], [1.141, 6.553, 19.422], [3.029, 4.944, 21.9], [0.517, 3.156, 23.28], [2.962, 4.473, 16.824], [8.388, 8.31, 22.245], [9.901, 1.19, 23.567], [3.638, 8.539, 18.316], [0.33, 5.404, 17.872], [7.409, 1.331, 18.574], [7.385, 10.104, 22.243], [4.008, 5.245, 18.486], [9.922, 4.981, 23.62], [5.101, 9.908, 18.873], [5.402, 8.159, 21.462], [7.454, 6.683, 21.197], [2.825, 8.049, 20.063], [3.947, 6.534, 22.96], [4.313, 10.291, 22.147], [1.993, 4.1, 14.65], [2.566, 6.788, 17.986], [0.842, 3.991, 16.47], [4.83, 1.476, 20.231], [7.631, 4.344, 19.99], [0.693, 10.04, 23.173], [0.871, 1.886, 15.861], [0.045, 10.362, 13.707], [9.85, 4.878, 15.434], [10.024, 8.749, 13.742], [8.558, 6.816, 18.451], [3.756, 5.977, 14.18], [8.941, 2.86, 13.444], [3.732, 9.428, 14.959], [7.5, 6.36, 14.988], [5.75, 7.304, 16.097], [8.268, 8.693, 13.596], [1.249, 0.784, 14.483], [0.075, 3.372, 12.958], [6.958, 9.88, 14.584], [5.038, 0.226, 14.838], [5.075, 5.678, 16.343], [7.668, 4.475, 16.749], [3.779, 4.64, 15.28], [7.984, 10.059, 16.035], [7.238, 7.321, 13.59], [4.283, 8.409, 16.322], [7.018, 0.406, 13.235]]}, "structure_after_r2SCAN": {"cell_angstrom": [10.5, 10.5, 29.0], "elements": "O O Si Si Si O O O Si O O Si O O Si O Si O Si Si O O O O O Si O Si O O O O Si O Si Si O O Si O O O O Si O O O O O O Si O O Si O O O O O O Si O Si O Si Si O O O Si Si O O O O O O O Hf O O Hf O Hf O Hf Hf O Hf O Hf Hf O O Hf O O O Hf O O O O O O Hf O O Hf O O Hf O O Hf O Hf O Hf O Hf Hf Hf O Hf O Hf O O O Hf O O O O O O O O O Hf O O Hf O O O Ge O O Ge Al O Ge O Al O Al O O O Ge O Al O O", "tags": "1110001110011001101110100001111000000010001001111010111100111110101110002211112111212211122112112221222112211121111121111221221112121211221111121111111111111111111111", "positions_angstrom": [[5.527, 8.879, 10.63], [6.408, 1.627, 16.183], [0.55, 6.641, 11.284], [5.177, 0.056, 7.015], [10.236, 8.836, 7.401], [8.065, 0.122, 8.714], [2.714, 3.925, 12.158], [0.425, 0.716, 10.114], [5.012, 1.566, 15.39], [1.141, 4.42, 7.794], [4.697, 5.555, 5.834], [3.314, 3.611, 10.723], [3.996, 1.386, 16.723], [2.021, 5.082, 5.43], [1.091, 3.98, 6.228], [10.51, 8.0, 12.046], [3.1, 6.856, 13.05], [6.965, 6.523, 6.978], [9.454, 10.413, 9.757], [5.769, 4.747, 9.782], [1.107, 6.385, 9.715], [5.476, 10.496, 8.578], [7.298, 4.638, 10.365], [4.266, 1.364, 6.616], [8.49, 2.088, 6.985], [3.159, 6.142, 5.96], [2.283, 10.496, 5.644], [5.02, 10.349, 10.116], [7.896, 4.081, 13.728], [2.533, 2.307, 10.293], [5.406, 6.332, 9.867], [9.384, 10.019, 6.605], [2.674, 8.983, 6.158], [4.204, 9.258, 6.736], [2.622, 1.268, 6.628], [8.585, 3.684, 6.642], [8.774, 4.814, 7.822], [2.877, 6.382, 7.547], [2.052, 0.881, 9.785], [6.706, 0.15, 6.409], [2.934, 7.616, 5.276], [1.292, 8.655, 6.99], [8.567, 10.252, 11.087], [8.154, 0.487, 7.136], [1.854, 2.555, 6.05], [8.194, 6.871, 9.388], [3.052, 4.728, 9.594], [4.344, 7.015, 12.029], [4.943, 3.668, 10.662], [9.471, 7.399, 7.208], [1.676, 3.16, 13.162], [7.084, 4.106, 6.051], [7.037, 6.848, 11.775], [8.235, 4.743, 15.192], [6.006, 0.862, 10.91], [1.796, 6.286, 12.262], [10.009, 3.853, 5.795], [5.543, 4.683, 8.198], [2.889, 8.307, 13.675], [9.609, 5.76, 11.336], [8.142, 5.965, 10.722], [5.978, 8.1, 14.378], [7.422, 0.755, 11.758], [2.164, 1.002, 8.188], [5.509, 7.362, 11.055], [2.068, 5.464, 8.611], [8.221, 2.164, 11.865], [3.362, 10.432, 10.255], [2.112, 1.624, 13.24], [8.352, 6.4, 7.84], [6.032, 5.204, 6.724], [10.206, 9.215, 8.982], [9.341, 2.88, 21.945], [1.835, 9.741, 21.327], [9.876, 1.213, 20.015], [5.158, 3.32, 18.652], [10.103, 8.027, 15.394], [0.044, 8.093, 18.888], [3.278, 8.141, 21.775], [5.023, 6.786, 18.523], [10.123, 4.618, 20.04], [9.111, 8.451, 17.08], [9.92, 8.224, 23.59], [5.822, 3.265, 20.694], [1.866, 1.146, 23.252], [3.047, 1.104, 21.589], [6.829, 7.261, 19.257], [4.86, 5.137, 20.691], [8.534, 1.264, 16.777], [4.095, 2.923, 21.741], [8.652, 0.961, 21.741], [0.489, 9.972, 19.638], [9.684, 2.825, 17.697], [6.776, 4.297, 22.486], [5.888, 10.058, 20.779], [2.37, 10.248, 15.418], [9.732, 6.574, 21.704], [7.178, 7.287, 23.516], [5.903, 6.161, 22.565], [6.929, 7.838, 17.062], [9.846, 9.716, 21.45], [1.47, 3.096, 21.452], [1.947, 8.192, 23.405], [6.85, 1.601, 21.292], [1.928, 1.12, 19.774], [0.592, 6.467, 23.165], [1.689, 6.356, 21.466], [1.646, 2.688, 17.941], [8.764, 4.599, 18.289], [2.451, 4.663, 19.662], [1.858, 4.571, 23.474], [5.494, 1.298, 18.206], [4.603, 2.958, 14.661], [8.924, 1.858, 14.846], [2.086, 0.904, 17.165], [7.537, 8.938, 19.833], [8.685, 4.784, 21.706], [9.875, 10.311, 17.638], [0.591, 2.797, 19.617], [2.068, 9.665, 18.109], [1.115, 6.336, 19.291], [2.989, 4.717, 21.766], [0.478, 2.929, 23.146], [2.976, 4.26, 16.723], [8.348, 8.084, 22.112], [9.862, 0.964, 23.433], [3.592, 8.333, 18.198], [0.29, 5.223, 17.754], [7.39, 1.163, 18.448], [7.345, 9.877, 22.109], [3.993, 5.036, 18.392], [9.882, 4.755, 23.486], [5.088, 9.687, 18.74], [5.362, 7.932, 21.328], [7.412, 6.462, 21.066], [2.773, 7.834, 19.929], [3.908, 6.307, 22.827], [4.273, 10.065, 22.013], [1.982, 3.969, 14.558], [2.547, 6.575, 17.856], [0.84, 3.82, 16.368], [4.786, 1.249, 20.093], [7.596, 4.124, 19.857], [0.654, 9.814, 23.039], [0.888, 1.739, 15.751], [0.059, 10.246, 13.605], [9.842, 4.694, 15.315], [10.035, 8.642, 13.693], [8.516, 6.604, 18.343], [3.756, 5.818, 14.08], [8.967, 2.735, 13.352], [3.705, 9.264, 14.868], [7.527, 6.202, 14.911], [5.729, 7.141, 16.0], [8.286, 8.579, 13.518], [1.265, 0.654, 14.385], [0.084, 3.259, 12.824], [6.936, 9.742, 14.528], [5.004, 0.044, 14.722], [5.081, 5.499, 16.217], [7.65, 4.254, 16.613], [3.782, 4.478, 15.182], [7.988, 9.879, 15.951], [7.28, 7.201, 13.552], [4.255, 8.222, 16.204], [7.02, 0.298, 13.206]]}, "run_times": ["melt and quench of 2 cells with the learned potential PET-MAD, 64 runs (166 atoms): 2,075 to 5,449 s each on 4 vCPUs (AMD EPYC, Intel Xeon).", "r²SCAN relaxation, 128 runs (166 atoms): 101 to 726 s each on 16 vCPUs (AMD EPYC, Intel Xeon).", "HSE06 single point, 4 runs (166 atoms): 355 to 490 s each on 16 vCPUs (AMD EPYC)."]}